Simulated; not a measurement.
{"formula": "LaVO4", "space_group": "P2_1/c", "property": "relaxed structure and ground state", "method": {"name": "rVV10", "program": "VASP 6.6.1", "in_general": "The crystal is relaxed with density functional theory in VASP, a plane-wave PAW code, using rVV10, a nonlocal van der Waals functional, with spin. DFT starts from a learned potential's guess (PET-MAD or PET-OMat) where that lies near the starting structure, and from the starting structure too where the guess goes far. A few collinear magnetic orders are tried wherever a moment survives, and the relaxation keeps the starting symmetry unless such an order lowers it. All this is at 0 K, for perfectly ordered crystals, without zero-point energy, spin–orbit coupling or a Hubbard U. VASP gives the energies, forces and stresses, and our own optimiser moves the atoms and the cell, with the stress corrected for the finite cutoff."}, "structure": {"cell": {"a": 6.789, "b": 7.34, "c": 8.464, "beta": 125.92}, "sites": [["La", "4e", 0.1737, 0.156, 0.2761], ["V", "4e", 0.3155, 0.6645, 0.1999], ["O", "4e", 0.113, 0.6547, 0.6137], ["O", "4e", 0.1819, 0.0025, 0.7552], ["O", "4e", 0.3432, 0.6047, 0.0178], ["O", "4e", 0.3875, 0.22, 0.1157]], "relaxed_in": "rVV10", "starting_structure": "a measured one from the Crystallography Open Database", "before_relaxation": {"space_group": "P2_1/c", "cell": {"a": 6.725, "b": 7.283, "c": 8.399, "beta": 125.8}, "sites": [["La", "4e", 0.1726, 0.1572, 0.2762], ["V", "4e", 0.3143, 0.6648, 0.1992], ["O", "4e", 0.1102, 0.6564, 0.6143], ["O", "4e", 0.1829, 0.0021, 0.7554], ["O", "4e", 0.3413, 0.605, 0.0171], ["O", "4e", 0.3902, 0.2205, 0.1179]]}}, "values": {"volume_Å3_per_atom": 14.23, "density_g_per_cm3": 4.94, "formation_energy_eV_per_atom": -3.225, "band_gap_eV": 3.38, "least_direct_gap_eV": 3.46, "magnetic_order": "none"}, "measured": ["Measured at an unlisted temperature: a = 6.725 Å, b = 7.283 Å, c = 8.399 Å and β = 125.80° (Journal of Applied Crystallography, 2010; COD 2300278). The relaxed volume is 2.4% larger. In the measured cell, the relaxed fractional coordinates put every atom within 0.03 Å of its measured place."], "notes_on_the_results": {"notes": ["Relaxed LaVO₄: space group P2_1/c, 24 atoms in the primitive cell, 14.23 Å³ per atom, 4.94 g/cm³", "Neighbours: La has 9 O at 2.51 to 2.95 Å [1 more O at 3.37 Å]. V has 4 O (2 at 1.72, 1 at 1.73 and 1 at 1.74 Å) [VO₄ tetrahedron, angles 101 to 116°]. O1 has 1 V at 1.73 Å and 3 La (1 at 2.57, 1 at 2.67 and 1 at 2.95 Å). O2 has 1 V at 1.74 Å and 2 La at 2.52 and 2.55 Å. O3 has 1 V at 1.72 Å and 2 La at 2.53 and 2.69 Å. O4 has 1 V at 1.72 Å and 2 La at 2.51 and 2.55 Å. The shortest La–V distance is 3.35 Å.", "Formation energy: −3.225 eV per atom, from double hcp La (space group P6_3/mmc), bcc V (space group Im-3m) and O₂ molecules.", "Magnetism: no moments survive from a start with parallel spins.", "Band gap (rVV10): 3.38 eV, indirect, from the zone-boundary point k = (0.5, 0, 0) to a point near k = (0.5, 0.37, −0.01). The least direct gap is 3.46 eV, at a point near k = (0.33, 0.11, 0.2). Here k is in the reciprocal axes of the conventional cell."]}, "run_times": {"this_calculation": ["The learned potential PET-OMat, first guess at the structure, which DFT may not use (24 atoms): 13 s on 4 vCPUs (AMD EPYC).", "VASP, rVV10 single point, 2 runs (24 atoms): 4.2 min (16 k-points, spin-polarised, light settings) and 8.2 min (60 k-points) on 32 vCPUs (AMD EPYC).", "The learned potential PET-OMat, finite-difference Hessian to precondition DFT's relaxation (24 atoms): 11 s on 4 vCPUs (Intel Xeon).", "VASP, rVV10 relaxation (24 atoms, 16 k-points, 5 steps): 8.9 min on 32 vCPUs (AMD EPYC).", "VASP, rVV10 single point with band energies (24 atoms, 30 k-points, bands at 150 k-points): 26 min on 32 vCPUs (AMD EPYC).", "Together these used 25 vCPU-hours."]}}